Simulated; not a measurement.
{"formula": "Ca6Cr2N6H", "space_group": "R-3", "property": "magnetic ordering temperature, exchange couplings and magnons", "method": {"name": "r²SCAN linear response, with a classical Monte Carlo", "program": "The DFT code and UppASD 6.0.2", "known_error": "On insulators it came within a fifth of the measured ordering temperature for 10 of 16 in our first test, but within a quarter for only 3 of 11 in a second, where it gave 0.5 to 5 times the measured one."}, "notes": ["These values belong to the calculated collinear order, which may well not be the real one, and another order would have others.", "The spins are turned slightly, with all the electrons free to relax, and the energy is mapped on E = −Σ J e·e over pairs of unit vectors, so a positive J favours parallel spins.", "The response is on a k-mesh of 36 points, with 612 empty bands and a smearing of 0.05 eV.", "The model leaves out anisotropy, which can hold a collinear order against a small gain.", "The Curie–Weiss temperature is much rougher than an ordering temperature, and can have the wrong sign where couplings compete.", "A coupling's neighbours are the number of such pairs that an atom of its first site has, on average.", "With the same couplings, quantum spins S would have mean-field and Curie–Weiss temperatures (S + 1)/S times as large as these classical ones.", "For Cr, Mn, Fe and Ni, r²SCAN's couplings are about 1.1 to 1.7 times too strong (judging by Alaei et al., arXiv:2504.15764). Classical spins order too low, which partly hides that in the temperature.", "The remaining notes are on the crystal's structure and ground state.", "r²SCAN can choose the wrong magnetic order, or give one to a crystal that really has none."], "caution": "Some of these results are doubtful; see the notes after them.", "structure": {"cell": {"a": 8.964, "c": 9.18}, "sites": [["Ca", "18f", 0.0541, 0.2688, 0.1586], ["Cr", "6c", 0, 0, 0.3762], ["N", "18f", 0.0444, 0.2104, 0.6813], ["H", "3a", 0, 0, 0]], "relaxed_in": "r²SCAN", "starting_structure": "a calculated one from the Materials Project"}, "values": {"neel_temperature_K": null, "mean_field_temperature_K": null, "curie_weiss_temperature_K": -528, "model_keeps_the_order": false, "magnon_bandwidth_meV": null, "mean_spins_with_what_they_induce_μB": {"Cr": 1.03}, "chief_couplings": [{"pair": "Cr–Cr", "distance_Å": 2.27, "neighbours": 0.5, "spins": "opposed", "J_meV": -322.7}, {"pair": "Cr–Cr", "distance_Å": 2.27, "neighbours": 0.5, "spins": "parallel", "J_meV": 42.9}, {"pair": "Cr–Cr", "distance_Å": 5.24, "neighbours": 2, "spins": "parallel", "J_meV": -1.4}, {"pair": "Cr–Cr", "distance_Å": 5.24, "neighbours": 1, "spins": "half opposed", "J_meV": -0.6}, {"pair": "Cr–Cr", "distance_Å": 6.01, "neighbours": 6, "spins": "67% opposed", "J_meV": {"from": -0.6, "to": 1.3}}]}, "ground_state": {"method": "r²SCAN", "program": "dft", "energy_above_hull_meV_per_atom": 0, "magnetic_order": "antiferromagnetic", "kind_of_order_is_decided_in_this_method": false}, "notes_on_the_results": {"notes": ["In this calculation it is an insulator. That is judged on a k-mesh, between whose points so narrow a gap may close.", "All of one atom's couplings add up to: Cr +173 meV. In such a sum each counts as positive where it favours this order. The model fades them out between 7 and 14 Å, and each sum is of the faded ones, though the chief couplings are given whole. Pairs that the crystal's symmetry relates have different couplings in this order, which no Heisenberg model on a rigid lattice would give. One cause may be that the order strains the cell, so that the pairs' lengths differ from those listed by up to 0.03 Å. The couplings are therefore averaged, and then add up to: Cr −5.37 meV. In the model, parallel spins lie 66 meV per spin above this order, with the structure held.", "Cooled in UppASD, the model ends in a spiral or canted state, 75 meV per spin below this order. In that state the Cr–Cr pairs at 2.27 Å that are parallel in this order have a mean cosine of −1.00, and the Cr–Cr pairs at 7.43 Å that are opposed in this order have a mean cosine of −0.01. That is for the averaged couplings. With those that were calculated, a small turn lowers this order's energy.", "In a classical Monte Carlo (UppASD) the cooled state orders at 21 K, against 556 K in mean field. Since that state isn't the collinear order that was calculated, neither of its temperatures is given as a value. Couplings from small turns may not hold so far from the calculated order, so they suggest only that turning some spins would lower it. Many other orders have almost the same energy, and the order in which the simulated sample began may only be frozen in, so the Monte Carlo's figure is an upper bound.", "The remaining notes are on the crystal's structure and ground state.", "The magnetic order is undecided, since the states that were compared may fill their orbitals differently.", "In its magnetic order, a distortion shifts atoms by up to 0.04 Å, which is averaged out in the structure that is given.", "Calculated moments can open a gap as narrow as this crystal's in one that is really a metal, as r²SCAN's do in TaSe₂, though a real gap may also be wider."]}, "run_times": {"this_property": ["r²SCAN single point (60 atoms, 3×3×3 k-mesh, spin-polarised, light settings): 29 s on 16 vCPUs (AMD EPYC).", "r²SCAN single point with exchange couplings (60 atoms, 36 k-points, spin-polarised): 33 min on 32 vCPUs (AMD EPYC).", "UppASD, classical Heisenberg Monte Carlo temperature scan with the model's ground state (8 spins and 394 couplings per cell, supercells of some thousands of spins): 45 s on 16 vCPUs (Intel Xeon).", "Together these used 18 vCPU-hours."]}}